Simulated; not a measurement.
{"formula": "YB4", "space_group": "P4/mbm", "property": "relaxed structure and ground state", "method": {"name": "LDA", "program": "dft", "in_general": "The crystal is relaxed with density functional theory in a plane-wave PAW code, using LDA, the local density approximation, with spin. DFT starts from a learned potential's guess (PET-MAD or PET-OMat) where that lies near the starting structure, and from the starting structure too where the guess goes far. A few collinear magnetic orders are tried wherever a moment survives, and the relaxation keeps the starting symmetry unless such an order lowers it. All this is at 0 K, for perfectly ordered crystals, without zero-point energy, spin–orbit coupling, a Hubbard U or long-range dispersion forces.", "caveats": ["Its PAW files were made for PBE, and in tests two programs' LDA formation energies typically differed by 0.01 eV per atom, and by 0.02 in oxides."]}, "structure": {"cell": {"a": 7.007, "c": 3.957}, "sites": [["Y", "4g", 0.1834, 0.6834, 0], ["B", "4e", 0, 0, 0.2034], ["B", "4h", 0.413, 0.913, 0.5], ["B", "8j", 0.0387, 0.1762, 0.5]], "relaxed_in": "LDA", "starting_structure": "a calculated one from the Materials Project", "before_relaxation": {"space_group": "P4/mbm", "cell": {"a": 7.104, "c": 4.019}, "sites": [["Y", "4g", 0.1823, 0.6823, 0], ["B", "4e", 0, 0, 0.203], ["B", "4h", 0.4128, 0.9128, 0.5], ["B", "8j", 0.0383, 0.1758, 0.5]]}}, "values": {"volume_Å3_per_atom": 9.71, "density_g_per_cm3": 4.52, "formation_energy_eV_per_atom": -0.639, "band_gap_eV": 0.0, "magnetic_order": "none"}, "notes_on_the_results": {"notes": ["Relaxed YB₄: space group P4/mbm, 20 atoms in the primitive cell, 9.71 Å³ per atom, 4.52 g/cm³", "Neighbours: Y has 18 B at 2.69 to 3.02 Å and 5 Y at 3.63 Å. B1 has 5 B (1 at 1.61 and 4 at 1.72 Å) and 4 Y at 2.69 Å. B2 has 3 B (2 at 1.69 and 1 at 1.72 Å) and 6 Y (4 at 2.82 and 2 at 3.02 Å). B3 has 5 B (1 at 1.69, 2 at 1.72 and 2 at 1.79 Å) and 4 Y (2 at 2.70 and 2 at 2.78 Å).", "Formation energy: −0.639 eV per atom, from hcp Y (space group P6_3/mmc) and α-rhombohedral B (space group R-3m).", "Magnetism: no moments survive from a start with parallel spins.", "Band gap (LDA): none, so it is a metal. Its electrons could fill whole bands, but these overlap the next by at least 0.86 eV. The density of states at the Fermi level, averaged over about 0.1 eV, is 0.10 per eV per atom."]}, "run_times": {"this_calculation": ["LDA single point, 4 runs (20 atoms): from 5 s (48 k-points, spin-polarised) to 11 s (160 k-points, spin-polarised, light settings) on 4 vCPUs, summing to 33 s.", "LDA relaxation (20 atoms, 192 k-points, 5 steps): 23 s on 16 vCPUs (Intel Xeon).", "LDA single point with band energies (20 atoms, 216 k-points, bands at 138 k-points): 5 s on 16 vCPUs (AMD EPYC).", "Together these used 9.7 vCPU-minutes."]}}